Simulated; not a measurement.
{"formula": "HfO2", "space_group": "Pbca", "property": "point defect", "of": {"defect": "Nb on Hf's site"}, "method": {"name": "HSE06 supercell at one k-point, with the atoms relaxed from where r²SCAN left them after a search in PBEsol, and corrected for its size, with r²SCAN's changes of energy in a larger supercell of 192 atoms", "program": "VASP 6.6.1, with our DFT code for the band gap and the permittivities, and pydefect 0.10.1 for the correction", "known_error": "Twenty donors' levels were 0.13 eV from measured ones on average, but the eight deeper than 0.1 eV were 0.3 off and the worst 1.2; those tests had no larger supercell and no relaxation in the hybrid."}, "notes": ["Charges from +1 to −1 were calculated, in a supercell of 96 atoms whose images lie 10.5 Å apart. There, at one mean-value k-point, away from Γ, VASP relaxed 20 defect structures with PBEsol, and then, with r²SCAN, the best at each charge that the defect held. A relaxation stops, often at its first step in the second functional, once it is predicted to gain under 4 meV more in the first or 8 meV in the second, and that gain is counted. One that runs out of steps may have up to 50 meV left. The size correction (after Kumagai and Oba) uses a static permittivity of 19 to 23 by axis.", "Where Nb has a partly filled d or f shell, its levels are less sure, since its starting structures and spins are r²SCAN's, and a hybrid too can misplace such a shell.", "Each charge's spin was chosen in PBEsol, at a k-point that splits degenerate levels, so a higher one may be the true one. Only the nearest neighbours are listed, so longer bonds may be left out.", "The remaining notes are on the crystal's structure and ground state.", "The measured crystal that matches it was made under high pressure, and may be only metastable at normal pressure.", "A real form can lie above another if it is made at high pressure or temperature. DFT can also misrank two forms, as r²SCAN puts rutile above anatase, and hcp Co above bcc.", "The gap in r²SCAN is typically 20 to 30% too narrow, by our tests."], "caution": "Some of these results are doubtful; see the notes after them.", "values": {"host_band_gap_eV": 5.97, "stable_charges": [1, 0, -1], "transition_levels": [{"charges": "+1/0", "above_valence_band_eV": 3.66, "below_conduction_band_eV": 2.31}, {"charges": "0/-1", "above_valence_band_eV": 4.34, "below_conduction_band_eV": 1.63}], "capture_of_a_carrier": {"charge_before": 0, "captures": "hole", "zero_phonon_line_eV": 3.66, "relaxation_energy_eV": 0.93, "mean_phonon_energy_meV": 75, "huang_rhys_factor": 12.4, "classical_barrier_to_nonradiative_capture_eV": 2.02, "emission_peak_if_radiative_eV": 2.73, "emission_width_at_300_K_eV": 0.65}}, "structure": {"cell": {"a": 5.063, "b": 10.012, "c": 5.23}, "sites": [["Hf", "8c", 0.2453, 0.1155, 0.0351], ["O", "8c", 0.0023, 0.0229, 0.7385], ["O", "8c", 0.1275, 0.7102, 0.3742]], "relaxed_in": "r²SCAN", "starting_structure": "a measured one from the Crystallography Open Database"}, "ground_state": {"method": "r²SCAN", "program": "our DFT code", "energy_above_hull_meV_per_atom": 15, "magnetic_order": "none"}, "notes_on_the_results": {"notes": ["VASP then relaxed the perfect cell and three of the defect's structures in HSE06, on the same lattice. The perfect cell's atoms moved by up to 0.01 Å, which gained 0.01 eV, and the defect's structures were given the same moves beforehand. The valence-band top is the perfect cell's highest level, moved by r²SCAN's step from its k-point to the true top, and the gap of 6.0 eV is HSE06's by our DFT code. These values leave out spin–orbit coupling, which hardly changes the ground state's gap.", "With r²SCAN, VASP also relaxed the states that are stable or nearly so in a larger supercell, of 192 atoms whose images lie 14.2 Å apart, and corrected them likewise. That changed their energies by 0.00 eV at +1, 0.00 eV at 0 and −0.01 eV at −1. HSE06 wasn't run in that cell, and its energies at those charges are given the same changes.", "As the Fermi level rises through the gap, the defect's charge goes from +1 to 0, then −1. (+1/0) lies 3.66 eV above the valence-band top and 2.31 eV below the conduction-band bottom. (0/−1) lies 4.34 eV above the valence-band top and 1.63 eV below the conduction-band bottom.", "Counting from the valence-band top, the study from r²SCAN's energies, in the same gap, has (+1/0) at 3.79 eV; (0/−1) at 4.32 eV.", "At a charge of +1, it has 7 O at 1.94 to 2.18 Å, where Hf had 7 O at 2.04 to 2.21 Å. At a charge of 0, with one unpaired electron and 92% of the atoms' spin on one Nb, it has 7 O at 2.06 to 2.22 Å, where Hf had 7 O at 2.04 to 2.21 Å. At a charge of −1, with two unpaired electrons and 92% of the atoms' spin on one Nb, it has 7 O at 2.15 to 2.25 Å, where Hf had 7 O at 2.04 to 2.21 Å.", "The defect's own relaxation in HSE06 gained 0.01 eV at +1, 0.01 eV at 0 and 0.01 eV at −1.", "At a charge of 0 the defect can capture a hole from the valence-band top, which frees 3.66 eV. The atoms then move, by 1.6 amu^½ Å in mass-weighted distance, and give 0.93 eV to phonons, so the emission peaks at 2.73 eV. Of that relaxation, 0.34 eV is the correction for the cell's size, mostly for the ions' polarisation beyond it. The motion and its forces are only those within the cell. By the forces that set off that motion, the phonons' mean energy is 75 meV, and so the Huang–Rhys factor is 12. That makes the band 0.62 eV wide at half its height in the cold, and 0.65 eV at 300 K. The two states' parabolas cross 2.0 eV up, which is the classical barrier to capture without light. Any error in HSE06's gap passes into these energies. Stiff modes rule the phonons' mean energy, so the Huang–Rhys factor is a lower bound. In our one test, HSE06 put the emission of C in GaN 0.6 eV too low.", "HSE06 often makes so wide a gap too narrow, by a few tenths of an eV or, in the widest, by over 2 eV, so levels may lie further from one edge or both than is given, and one just inside the true gap may be missed.", "The remaining notes are on the crystal's structure and ground state.", "The crystal lies 15 meV per atom above another structure of this formula, a measured one (COD 1528988) in space group P2_1/c."]}, "run_times": {"this_property": ["Our DFT code, r²SCAN single point (24 atoms, 48 k-points): 27 s on 4 vCPUs (AMD EPYC 7R43).", "Our DFT code, HSE06 single point with band energies (24 atoms, 18 k-points, bands at 8 k-points): 4.3 min on 16 vCPUs (Intel Xeon).", "Our DFT code, r²SCAN single point with band energies (24 atoms, 64 k-points, bands at 4 k-points): 20 s on 4 vCPUs (AMD EPYC).", "Our DFT code, r²SCAN DFPT Γ-point phonons, permittivity and Born charges with their ground state (24 atoms, 48 k-points, further k-points of its own for the field's response): 2.5 min on 4 vCPUs (AMD EPYC 9R05).", "pydefect, finite-size charge corrections, 26 runs: 2 to 4 s each on 4 vCPUs, summing to 70 s.", "Its runs, timed or not, include those on the perfect crystal, and the semilocal search for the defect's structures."]}}